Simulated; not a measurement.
{"property": "formation energy and charge levels of a defect in a 2D semiconductor or insulator", "host": "monolayer WSe₂ (2H)", "formula": "WSe2", "defect": "Re on a site of W beside Cl on a site of Se", "symbol": "Re_W–Cl_Se", "series": ["Atoms on a site of W, beside Cl on a site of Se, in monolayer WSe₂, with what is put in changing", "Monolayers with Re on the site of a cation beside Cl on the site of an anion, with the host changing"], "method": "Plane-wave PAW DFT in our DFT code, on a free-standing monolayer that repeats only in its plane, with no symmetry and no vibrations. r²SCAN+rVV10 made 81 rough relaxations in a cell of 48 sites at one k-point, from different sites, remade bonds, random moves and net spins, and from the lowest neutral shapes among 120 relaxations in a learned potential. The search had no starts from the learned potential PET-MAD. In 3,051 other cases its starts gave a neutral form over 0.1 eV (4% of a typical gap) below the other first starts' in 1.0%, and such a form of another defect in 2.4%. That test covered only neutral states. r²SCAN+rVV10 relaxed the lowest few at each charge in the main cell of 108 sites at Γ, and HSE06, which has no dispersion here, relaxed the lowest few of those, and each charge's shape at the next. r²SCAN+rVV10 also tried HSE06's lowest. rev-vdW-DF2 relaxed only r²SCAN+rVV10's lowest, or failing that HSE06's. Each of these three functionals has its own lattice, which is held. Forces were brought under 0.025 eV/Å. The charges from −2 to +2 were tried. The screened hybrid is a single point on HSE06's structure. It is r²SCAN with a share of exact exchange that follows the sheet's calculated screening, from 6% at short range to 100% at long range. Spin–orbit coupling is only in the values that name it, which are single points with any moment along the normal. Each listed charge's lowest state in the main cell was tested by our DFT code's search for lower electronic states. A charged cell is corrected to a lone defect by our own form of the dielectric-slab correction (after Komsa and others, Phys. Rev. X 4, 031044), with r²SCAN+rVV10's static polarisabilities and the far atoms' potentials.", "lab_check_and_known_error": "This kind missed its lab check for levels, sites and ionisation energies, and passed it for the type of doping. The levels were measured by tunnelling in Mo and W dichalcogenides on substrates, while these sheets are free, and are themselves uncertain by 0.1 to 0.35 eV. With spin–orbit shifts added, HSE06's one-electron levels missed 21 measured depths by 0.30 eV on average (14% of the gap, against a mark of 10%), mostly by being shallower, and ordered 87% of clearly different pairs rightly. Its charge transition levels missed 12 by 0.29 eV (15%), the screened hybrid's by 0.27 (14%), and both ordered only 55% rightly. HSE06 had the measured type of doping in 24 of 26 cases, and the site, shape or spin in 10 of 14, some of them measured on thicker crystals, and two hosts' ionisation energies missed by 3% on average. Before doubtful measurements were set aside those were 25 of 29, 10 of 15 and, for three hosts, 6%. No formation energy was checked against a measurement. In r²SCAN+rVV10, and mostly in Mo and W dichalcogenides, a cell about twice as large moved formation energies and levels by 0.02 eV on average (under 1% of the mean energy or gap), though a shallow carrier's can move by 0.2. In that functional VASP repeated 49 formation energies to 0.02 eV on average (0.7% of their mean size), and 99 levels to under 0.01 eV (0.3% of the gap). In 59 cases from across this kind, a search with three times the starts found an HSE06 state that was over 0.1 eV lower (4% of a typical gap) at 10 of 195 charges, by up to 0.85 eV, though at none in a Mo or W dichalcogenide.", "definitions": "A defect counts as named while its guests stay near their sites and no other atom leaves its own by most of a bond. Other defects of the same atoms, such as swaps, weren't searched in full. Charge transition levels are thermodynamic, between the lowest shapes and spins found at each charge, and include the weakly screened energy of charging a sheet in vacuum. Of the band gaps, only the screened hybrid's and G₀W₀'s have that energy too, so a level just beyond another method's edge (a negative depth) can be inside a free sheet's gap. The screened hybrid's depths can be a few tenths of an eV too large, as its gap is mostly wider than G₀W₀'s and lacks spin–orbit coupling. A substrate or a dielectric would narrow the gap, and make donors and acceptors shallower. A carrier spreads over the cell if its mean weight on the outer half of the atoms is over 60% of that on all. A charge that is only such a carrier isn't counted, and a method that doesn't hold a charge has no value for its levels. A defect that is positive at mid-gap acts as a donor, and one that is negative as an acceptor, while a neutral one may still be a deep trap. There two charges are given where a level lies within 0.1 eV, and a neutral defect's spread carrier counts as given up. The screening length is 2π times the in-plane polarisability. One-electron levels are Kohn–Sham eigenvalues above that method's valence band, aligned by the far atoms with no charge correction. They're among the ten bands on either side of the last filled one, less those that spread over the cell. Without spin or spin–orbit coupling each holds two electrons. HSE06's solid reservoirs have r²SCAN+rVV10's cells, which are scaled to its own minimum unless they hold layers, chains or molecules. In a limit that is rich in one of the host's elements, the monolayer sets the other's, and no further compound is considered. A method in which the monolayer is unstable against its elements has no such limits. Heights count from the bent sheet, and nearest atoms are in Å from the defect's middle, with z along the normal. Moments are Hirshfeld's. A small v is a vacancy.", "notes": ["HSE06 suits metals poorly, so its formation energies that rest on metallic Re are less sure, though the levels don't rest on that. In HSE06, r²SCAN+rVV10 and rev-vdW-DF2 that metal has a cohesion of about 6.8, 8.0 and 8.1 eV an atom.", "Re_W–Cl_Se(-1) is counted, in r²SCAN+rVV10 and the runs that start from it, with another shape. There: One Re lies 0.20 Å along the normal from a site of W, with 5 Se at 2.45, 2.47 (×2) and 2.52 (×2) Å and 6 W at 3.16 (×2), 3.26 (×2) and 3.29 (×2) Å. One Cl lies 0.49 Å outwards and 0.31 Å sideways from a site of Se, with 2 W at 2.57 Å. The two sites are 2.53 Å apart. Of the host's atoms, these have drawn together: W–W from 3.30 to 2.85 Å. The Re and the Cl are 3.28 Å apart.", "In HSE06 the level to the charge -2 lies well inside the conduction band, and isn't listed."], "host_values": {"lattice_constants_Å": {"HSE06": [3.287], "r²SCAN+rVV10": [3.299], "rev-vdW-DF2": [3.304]}, "bonds_in_HSE06_Å": {"W–Se": [2.52]}, "band_gap_eV": {"HSE06": 2.08, "screened hybrid": 2.58, "r²SCAN+rVV10": 1.7, "rev-vdW-DF2": 1.6, "r²SCAN+rVV10 with spin–orbit coupling": 1.41, "G₀W₀ from r²SCAN, on HSE06's structure": 2.35}, "valence_band_from_the_vacuum_eV": {"HSE06": -5.47, "screened hybrid": -5.77, "r²SCAN+rVV10": -5.34, "rev-vdW-DF2": -5.31, "r²SCAN+rVV10 with spin–orbit coupling": -5.09}, "static_screening_length_in_r²SCAN+rVV10_Å": 44.1, "formation_energy_eV_per_formula_unit": {"HSE06": -1.94, "r²SCAN+rVV10": -1.62, "rev-vdW-DF2": -1.48}}, "formation_energy_when_neutral_eV": {"from hcp Re, Cl₂ gas, bcc W and solid Se (P3_121)": {"HSE06": 2.22, "r²SCAN+rVV10": 1.96, "rev-vdW-DF2": 1.9}, "on the two limits": "They are lower bounds, since a guest's own compounds with the host's elements may form first, which can raise them by several eV.", "W-rich, with Re from hcp Re and Cl from Cl₂ gas": {"HSE06": 1.25, "r²SCAN+rVV10": 1.15, "rev-vdW-DF2": 1.16}, "Se-rich, with Re from hcp Re and Cl from Cl₂ gas": {"HSE06": 0.28, "r²SCAN+rVV10": 0.34, "rev-vdW-DF2": 0.42}}, "energy_to_part_it_into_its_two_neutral_defects_eV": {"HSE06": 0.76, "r²SCAN+rVV10": 0.7, "rev-vdW-DF2": 0.77}, "charge_with_the_Fermi_level_at_mid_gap": {"HSE06": "0", "screened hybrid": "0", "r²SCAN+rVV10": "0", "rev-vdW-DF2": "0"}, "charges_stable_within_the_gap": {"HSE06": [1, 0], "screened hybrid": [2, 1, 0, -1]}, "charge_transition_levels": [{"transition": "(+2/+1)", "from_the_vacuum_eV": {"HSE06": -5.59, "screened hybrid": -5.61, "r²SCAN+rVV10": -5.6, "rev-vdW-DF2": -5.57, "r²SCAN+rVV10 with spin–orbit coupling": -5.6}, "above_the_valence_band_eV": {"HSE06": -0.11, "screened hybrid": 0.16, "r²SCAN+rVV10": -0.26, "rev-vdW-DF2": -0.26, "r²SCAN+rVV10 with spin–orbit coupling": -0.51}, "below_the_conduction_band_eV": {"HSE06": 2.19, "screened hybrid": 2.42, "r²SCAN+rVV10": 1.96, "rev-vdW-DF2": 1.86, "r²SCAN+rVV10 with spin–orbit coupling": 1.92}}, {"transition": "(+1/0)", "from_the_vacuum_eV": {"HSE06": -4.67, "screened hybrid": -4.65, "r²SCAN+rVV10": -4.67, "rev-vdW-DF2": -4.83, "r²SCAN+rVV10 with spin–orbit coupling": -4.68}, "above_the_valence_band_eV": {"HSE06": 0.8, "screened hybrid": 1.11, "r²SCAN+rVV10": 0.67, "rev-vdW-DF2": 0.49, "r²SCAN+rVV10 with spin–orbit coupling": 0.41}, "below_the_conduction_band_eV": {"HSE06": 1.27, "screened hybrid": 1.46, "r²SCAN+rVV10": 1.03, "rev-vdW-DF2": 1.11, "r²SCAN+rVV10 with spin–orbit coupling": 1.0}}, {"transition": "(0/-1)", "caution": "Some of these results are doubtful; see the notes after them.", "from_the_vacuum_eV": {"HSE06": -3.39, "screened hybrid": -3.45, "r²SCAN+rVV10": -3.52, "rev-vdW-DF2": -3.64, "r²SCAN+rVV10 with spin–orbit coupling": -3.53}, "above_the_valence_band_eV": {"HSE06": 2.08, "screened hybrid": 2.32, "r²SCAN+rVV10": 1.82, "rev-vdW-DF2": 1.68, "r²SCAN+rVV10 with spin–orbit coupling": 1.56}, "below_the_conduction_band_eV": {"HSE06": 0.0, "screened hybrid": 0.26, "r²SCAN+rVV10": -0.12, "rev-vdW-DF2": -0.08, "r²SCAN+rVV10 with spin–orbit coupling": -0.15}, "notes_on_the_results": {"caution": ["At the charge -1, r²SCAN+rVV10 has another shape or spin than HSE06, and rev-vdW-DF2 starts from that."]}}], "agreement_of_the_methods": "HSE06, r²SCAN+rVV10 and rev-vdW-DF2 agree on the sign of the formation energy from the elements, and span 0.32 eV, or 14% of the largest. HSE06, screened hybrid, r²SCAN+rVV10 and rev-vdW-DF2 agree on its charge at mid-gap. From the vacuum, the 4 functionals' (+2/+1) levels span 0.04 eV, or 2% of HSE06's gap. From the vacuum, the 4 functionals' (+1/0) levels span 0.18 eV, or 9% of HSE06's gap. From the vacuum, the 4 functionals' (0/-1) levels span 0.25 eV, or 12% of HSE06's gap.", "states": [{"charge": 2, "method": "HSE06", "net_spin_μB": 0, "structure": "One Re lies on a site of W, with 1 Cl at 2.43 Å, 5 Se at 2.49 (×2) and 2.51 (×3) Å and 6 W at 3.26 (×2) and 3.29 (×4) Å. One Cl lies 0.13 Å inwards from a site of Se, with 1 Re at 2.43 Å and 2 W at 2.45 Å. The two sites are 2.52 Å apart. The Re and the Cl are 2.42 Å apart.", "Bader_charges_e": ["Re +0.69", "Cl -0.54"], "one_electron_levels_in_the_gap_eV": {"HSE06": ["1.46: empty, 42% on W, 27% on Re, 24% on Se, 6% on Cl", "1.68 (×2): empty, 40% on W, 32% on Se, 24% on Re"], "r²SCAN+rVV10 with spin–orbit coupling": ["0.73 (×2): empty", "0.94 (×2): empty", "1.11 (×2): empty", "1.28 (×2): empty", "1.31 (×2): empty"]}, "charge_correction_eV": 2.96, "nearest_atoms": ["Re 0.00 -0.94 0.00", "Cl 0.00 0.94 1.52", "W -1.65 1.91 -0.01", "W 1.65 1.91 -0.01", "Se 1.62 -1.89 -1.65", "Se -1.62 -1.89 -1.65", "Se 1.63 -1.89 1.65", "Se -1.63 -1.89 1.65", "Se 0.00 0.94 -1.65", "W 3.26 -0.94 0.00", "W -3.26 -0.94 0.00", "Se 3.28 0.96 1.66", "Se -3.28 0.96 1.66", "Se -1.64 3.80 1.66", "Se 1.64 3.80 1.66", "W 1.64 -3.79 0.01", "W -1.64 -3.79 0.01"]}, {"charge": 1, "method": "HSE06", "net_spin_μB": 1, "structure": "One Re lies 0.11 Å along the normal and 0.10 Å sideways from a site of W, with 5 Se at 2.47 (×3) and 2.50 (×2) Å, 1 Cl at 2.88 Å and 6 W at 3.20 (×2), 3.27 (×2) and 3.38 (×2) Å. One Cl lies 0.07 Å outwards and 0.20 Å sideways from a site of Se, with 2 W at 2.47 Å and 1 Re at 2.88 Å. The two sites are 2.52 Å apart. The Re and the Cl are 2.88 Å apart.", "largest_moments_μB": ["Re 0.76", "Cl 0.11"], "Bader_charges_e": ["Re +0.68", "Cl -0.57"], "one_electron_levels_in_the_gap_eV": {"HSE06": ["0.07: up, filled, 33% on Re, 28% on Se, 27% on W, 12% on Cl", "1.81 (×2): up, empty, 52% on W, 28% on Se, 18% on Re", "1.69: down, empty, 36% on Re, 31% on W, 25% on Se, 8% on Cl", "1.92: down, empty, 58% on W, 28% on Se, 12% on Re"], "r²SCAN+rVV10 with spin–orbit coupling": ["0.05: filled", "0.95: empty", "1.13: empty", "1.17: empty", "1.27: empty"]}, "charge_correction_eV": 0.74, "nearest_atoms": ["Re 0.00 -1.10 -0.12", "Cl 0.00 1.10 1.74", "Se 1.60 -1.93 1.61", "Se -1.60 -1.93 1.61", "Se 0.00 0.88 -1.60", "Se 1.67 -1.97 -1.72", "Se -1.67 -1.97 -1.72", "W -1.63 1.86 0.04", "W 1.63 1.86 0.04", "Se -1.65 3.77 1.69", "Se 1.65 3.77 1.69", "W -1.65 -3.84 -0.04", "W 1.65 -3.84 -0.04", "W 3.26 -0.99 0.00", "W -3.26 -0.99 0.00", "Se 3.28 0.89 1.68", "Se -3.28 0.89 1.68"]}, {"charge": 0, "method": "HSE06", "net_spin_μB": 0, "structure": "One Re lies 0.21 Å along the normal and 0.15 Å sideways from a site of W, with 5 Se at 2.45 (×3) and 2.50 (×2) Å and 6 W at 3.17 (×2), 3.28 (×2) and 3.40 (×2) Å. One Cl lies 0.22 Å outwards and 0.34 Å sideways from a site of Se, with 2 W at 2.49 Å. The two sites are 2.52 Å apart. The Re and the Cl are 3.19 Å apart.", "Bader_charges_e": ["Re +0.62", "Cl -0.59"], "one_electron_levels_in_the_gap_eV": {"HSE06": ["0.58: filled, 47% on Re, 25% on Se, 20% on W, 8% on Cl"], "r²SCAN+rVV10 with spin–orbit coupling": ["0.52 (×2): filled"]}, "nearest_atoms": ["Re 0.00 -1.19 -0.23", "Cl 0.00 1.19 1.90", "Se -1.56 -1.95 1.55", "Se 1.56 -1.96 1.55", "W 1.60 1.80 0.08", "W -1.60 1.80 0.08", "Se 0.00 0.83 -1.61", "Se 1.71 -2.02 -1.77", "Se -1.71 -2.02 -1.77", "Se -1.66 3.74 1.70", "Se 1.66 3.74 1.70", "W 1.66 -3.89 -0.07", "W -1.66 -3.89 -0.07", "Se 3.27 0.82 1.69", "Se -3.27 0.82 1.69", "W 3.27 -1.05 -0.02", "W -3.27 -1.05 -0.02"], "next_states_found": [{"higher_by_eV": {"HSE06": 0.28}, "net_spin_μB": 2, "structure": "One Re lies 0.13 Å along the normal and 0.29 Å sideways from a site of W, with 5 Se at 2.46 (×2), 2.50 (×2) and 2.54 Å, 1 Cl at 2.99 Å and 6 W at 3.04, 3.13 (×2), 3.46 (×2) and 3.68 Å. One Cl lies 0.19 Å sideways from a site of Se, with 2 W at 2.47 and 2.49 Å and 1 Re at 2.99 Å. The two sites are 2.52 Å apart. The Re and the Cl are 2.99 Å apart."}]}, {"charge": -1, "method": "HSE06", "net_spin_μB": 1, "structure": "One Re lies 0.20 Å along the normal and 0.36 Å sideways from a site of W, with 5 Se at 2.42, 2.44, 2.47, 2.49 and 2.55 Å and 5 W at 2.99, 3.05, 3.16, 3.38 and 3.60 Å. One Cl lies 0.14 Å outwards and 0.29 Å sideways from a site of Se, with 2 W at 2.50 Å. The two sites are 2.52 Å apart. The Re and the Cl are 3.20 Å apart.", "largest_moments_μB": ["Re 0.62", "W 0.15", "Se 0.07"], "Bader_charges_e": ["Re +0.61", "Cl -0.60"], "one_electron_levels_in_the_gap_eV": {"HSE06": ["0.65: up, filled, 47% on Re, 26% on Se, 20% on W, 7% on Cl", "1.13: up, filled, 39% on W, 33% on Se, 26% on Re", "0.28: down, filled, 59% on W, 31% on Se, 9% on Re", "0.96: down, filled, 44% on Re, 25% on Se, 25% on W, 6% on Cl"], "r²SCAN+rVV10 with spin–orbit coupling": ["0.28: filled", "0.41: filled", "0.95: filled", "1.20: empty"]}, "charge_correction_eV": 0.75, "nearest_atoms": ["Re 0.16 -1.22 -0.22", "Cl -0.16 1.22 1.82", "Se -1.61 -1.78 1.53", "Se -0.14 0.87 -1.51", "W 1.49 1.87 0.08", "Se 1.74 -2.02 -1.87", "Se 1.60 -1.94 1.62", "Se -1.74 -1.85 -1.69", "W -1.80 1.97 0.08", "W 1.65 -3.81 -0.08", "W 3.21 -1.02 -0.06", "Se -1.76 3.86 1.73", "Se 1.57 3.80 1.70", "W -1.71 -3.76 -0.06", "Se 3.17 0.87 1.66", "Se -3.42 0.97 1.71", "W -3.41 -0.87 0.00", "Se -0.06 -4.75 -1.71"], "next_states_found": [{"higher_by_eV": {"HSE06": 0.04}, "net_spin_μB": 1, "structure": "One Re lies 0.21 Å along the normal and 0.06 Å sideways from a site of W, with 5 Se at 2.44, 2.46 (×2) and 2.51 (×2) Å and 6 W at 3.18 (×2), 3.23 (×2) and 3.28 (×2) Å. One Cl lies 0.46 Å outwards and 0.32 Å sideways from a site of Se, with 2 W at 2.55 Å. The two sites are 2.52 Å apart. Of the host's atoms, these have drawn together: W–W from 3.29 to 2.86 Å. The Re and the Cl are 3.29 Å apart."}, {"higher_by_eV": {"HSE06": 0.16}, "net_spin_μB": 3, "structure": "One Re lies 0.15 Å along the normal and 0.38 Å sideways from a site of W, with 5 Se at 2.46 (×2), 2.50 (×2) and 2.53 Å and 6 W at 3.01 (×2), 3.31 (×2) and 3.74 (×2) Å. One Cl lies 0.17 Å sideways from a site of Se, with 2 W at 2.49 Å. The two sites are 2.52 Å apart. The Re and the Cl are 3.07 Å apart."}]}], "lowest_neutral_shapes_of_the_search": [{"method": "r²SCAN+rVV10, roughly, in the small cell", "above_the_lowest_eV": 0.0, "net_spin_μB": 0, "structure": "One Re lies 0.21 Å along the normal and 0.15 Å sideways from a site of W, with 5 Se at 2.45 (×3) and 2.50 (×2) Å and 6 W at 3.17 (×2), 3.29 (×2) and 3.42 (×2) Å. One Cl lies 0.23 Å outwards and 0.34 Å sideways from a site of Se, with 2 W at 2.50 Å. The two sites are 2.53 Å apart. The Re and the Cl are 3.21 Å apart."}, {"method": "r²SCAN+rVV10, roughly, in the small cell", "above_the_lowest_eV": 0.27, "net_spin_μB": 2, "structure": "One Re lies 0.13 Å along the normal and 0.30 Å sideways from a site of W, with 5 Se at 2.46 (×2), 2.49, 2.51 and 2.55 Å, 1 Cl at 3.00 Å and 6 W at 3.02, 3.13, 3.15, 3.48 (×2) and 3.69 Å. One Cl lies 0.18 Å sideways from a site of Se, with 2 W at 2.48 and 2.50 Å and 1 Re at 3.00 Å. The two sites are 2.53 Å apart. The Re and the Cl are 3.00 Å apart."}], "run_times": ["r²SCAN+rVV10 single point in our DFT code (48 atoms): 18 s on 4 vCPUs (AMD EPYC).", "r²SCAN+rVV10 rough relaxations of the search, up to eight in turn, in our DFT code, 19 runs (48 atoms): 99 to 1,968 s each on 4 vCPUs (AMD EPYC 9755).", "relaxations with a learned potential, and not DFT (48 atoms): 3 s on one shared H100.", "r²SCAN+rVV10 single point in our DFT code, 7 runs (108 atoms): 36 to 147 s each on 16 vCPUs (AMD EPYC, AMD EPYC 9755, Intel Xeon 6975P-C).", "r²SCAN+rVV10 relaxation in our DFT code, 14 runs (108 atoms): 114 to 457 s each on 16 vCPUs (AMD EPYC 9755, Intel Xeon 6975P-C, Intel Xeon Platinum 8375C).", "HSE06 single point in our DFT code (108 atoms): 14 s on one H200.", "HSE06 relaxation in our DFT code, 20 runs (108 atoms): 13 to 74 s each on one H100.", "HSE06 search for a lower electronic state in our DFT code, 6 runs (108 atoms): 36 to 59 s each on one H100.", "r²SCAN+rVV10 search for a lower electronic state in our DFT code, 6 runs (108 atoms): 412 to 1,022 s each on 16 vCPUs (AMD EPYC 9755, Intel Xeon Platinum 8488C).", "screened hybrid single point in our DFT code (108 atoms): 24 s on one H100.", "screened hybrid single point with a search for a lower electronic state in our DFT code, 5 runs (108 atoms): 41 to 117 s each on one H100.", "rev-vdW-DF2 single point in our DFT code (108 atoms): 27 s on 16 vCPUs (AMD EPYC).", "rev-vdW-DF2 relaxation with a search for a lower electronic state in our DFT code, 5 runs (108 atoms): 87 to 351 s each on 16 vCPUs (AMD EPYC 9755, Intel Xeon 6975P-C).", "r²SCAN+rVV10 spin–orbit single point in our DFT code (108 atoms): 14 s on one H100.", "r²SCAN+rVV10 spin–orbit single point with a search for a lower electronic state in our DFT code, 5 runs (108 atoms): 20 to 45 s each on one H100."]}